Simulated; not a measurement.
{"formula": "Lu2O2ICl", "space_group": "C2/m", "property": "electric field gradients and quadrupole couplings", "method": {"name": "r²SCAN+rVV10", "program": "dft", "known_error": "In our tests on 74 crystals, 83 quadrupole couplings of various elements lay typically 10% from the measured ones, and within 25% four times in five, though small ones can be far off."}, "notes": ["The gradients are for atoms at rest. Vzz is the tensor's principal value of largest size. A coupling is the size of eQVzz/h, for the isotope's tabulated quadrupole moment Q (Stone, IAEA, INDC(NDS)-0833, 2021). A site's number counts its element's sites in the structure's order.", "Spin–orbit coupling is left out, which can move the gradients at and beside Lu and I. In our tests it moved some heavy elements' by next to nothing, and Bi's in Bi₂Se₃ by over half.", "The remaining notes are on the crystal's structure and ground state.", "The gap in r²SCAN+rVV10 is typically 20 to 30% too narrow, by our tests.", "With spin–orbit coupling a gap in r²SCAN+rVV10 is usually too narrow, so it needn't be nearer the real one than the gap without."], "values": {"sites": {"Lu1": {"Vzz_1e21_V_per_m2": 16.2, "asymmetry": 0.45, "isotope": "175Lu", "quadrupole_coupling_size_MHz": 1363, "highest_NQR_line_MHz": 286}, "Lu2": {"Vzz_1e21_V_per_m2": 18.0, "asymmetry": 0.22, "isotope": "175Lu", "quadrupole_coupling_size_MHz": 1519, "highest_NQR_line_MHz": 324}, "O1": {"Vzz_1e21_V_per_m2": 1.33, "asymmetry": 0.67, "isotope": "17O", "quadrupole_coupling_size_MHz": 0.82, "highest_NQR_line_MHz": 0.229}, "O2": {"Vzz_1e21_V_per_m2": 1.18, "asymmetry": 0.2, "isotope": "17O", "quadrupole_coupling_size_MHz": 0.731, "highest_NQR_line_MHz": 0.218}, "I": {"Vzz_1e21_V_per_m2": -9.43, "asymmetry": 0.1, "isotope": "127I", "quadrupole_coupling_size_MHz": 157, "highest_NQR_line_MHz": 47.0}, "Cl": {"Vzz_1e21_V_per_m2": 3.31, "asymmetry": 0.73, "Vzz_axis": "at 43° to its shortest bond (to Lu)", "isotope": "35Cl", "quadrupole_coupling_size_MHz": 6.55, "highest_NQR_line_MHz": 3.55}}}, "structure": {"cell": {"a": 18.444, "b": 3.944, "c": 7.365, "beta": 94.53}, "sites": [["Lu", "4i", 0.1904, 0, 0.1113], ["Lu", "4i", 0.1936, 0, 0.6158], ["O", "4i", 0.2555, 0, 0.3717], ["O", "4i", 0.258, 0, 0.8814], ["I", "4i", 0.4112, 0, 0.6554], ["Cl", "4i", 0.0888, 0, 0.8389]], "relaxed_in": "r²SCAN+rVV10", "starting_structure": "a calculated one from the Open Quantum Materials Database"}, "ground_state": {"method": "r²SCAN+rVV10", "program": "dft", "energy_above_hull_meV_per_atom": 27, "magnetic_order": "none"}, "notes_on_the_results": {"notes": ["By Löwdin's projections, Cl's p orbital along the axis of Vzz holds 1.78 electrons, and the two across it 1.84 each on average. These counts move charge from anions to cations, so they compare only between sites with like neighbours, and to about 0.03 electron. In our tests an imbalance of under 0.2 electron followed the gradient poorly."]}, "run_times": {"this_property": ["r²SCAN+rVV10 single point with electric field gradients (12 atoms, 144 k-points): 17 s on 16 vCPUs (Intel Xeon).", "r²SCAN+rVV10 single point (12 atoms, 144 k-points): 17 s on 16 vCPUs (Intel Xeon).", "Together these used 9.1 vCPU-minutes."]}}